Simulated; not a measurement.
{"formula": "Ag8GeS6", "space_group": "Pna2_1", "property": "the gap, split-off energies, and Rashba and valley splittings of an insulator", "method": {"name": "a study of the band edges with spin–orbit coupling, starting from the crystal as relaxed in r²SCAN", "program": "dft", "settings": {"functional": "r2SCAN"}, "run_in": "r²SCAN with spin–orbit coupling", "as_run": ["The DFT code calculated the crystal again in r²SCAN with spin–orbit coupling, self-consistently and with no atom moved."], "in_general": "The DFT code finds the band edges self-consistently with spin–orbit coupling, on the ground state's structure. A Rashba or other linear coefficient is half the slope at which the spins' branches part, from where time reversal joins them. In r²SCAN, split-off energies lie typically 5% under the measurements in Carrier and Wei (arXiv:cond-mat/0403409). One giant Rashba splitting matches Sakano's photoemission (arXiv:1205.3005). The gaps are too narrow. The DFT code gives the levels and spins. Our own scripts take their differences and slopes, and take the crystal field out of a split-off energy by Hopfield's model."}, "notes": ["The DFT code calculated the crystal again in r²SCAN with spin–orbit coupling, self-consistently and with no atom moved."], "structure": {"cell": {"a": 15.187, "b": 7.489, "c": 10.618}, "sites": [["Ag", "4a", 0.0137, 0.0175, 0], ["Ag", "4a", 0.059, 0.2337, 0.2236], ["Ag", "4a", 0.0683, 0.5725, 0.9048], ["Ag", "4a", 0.0911, 0.6064, 0.5825], ["Ag", "4a", 0.1324, 0.2698, 0.7582], ["Ag", "4a", 0.2234, 0.0057, 0.9714], ["Ag", "4a", 0.2305, 0.8765, 0.5755], ["Ag", "4a", 0.2407, 0.6353, 0.7945], ["Ge", "4a", 0.1234, 0.7317, 0.2372], ["S", "4a", 0.004, 0.7274, 0.1164], ["S", "4a", 0.1139, 0.8259, 0.7549], ["S", "4a", 0.1204, 0.2709, -0.0056], ["S", "4a", 0.1217, 0.4942, 0.3631], ["S", "4a", 0.1276, 0.9727, 0.3612], ["S", "4a", 0.2402, 0.7286, 0.1125]], "relaxed_in": "r²SCAN", "starting_structure": "a measured one from the Crystallography Open Database"}, "values": {"band_gap_with_spin–orbit_coupling_in_r²SCAN_in_eV": 0.93, "split-off_energy_of_the_valence_edge_in_r²SCAN_in_eV": null, "spin_splitting_at_the_valence_edge_in_r²SCAN_in_meV": 0, "linear_coefficient_of_the_valence_edge's_spin_splitting_in_r²SCAN_in_eV_Å": 0.06, "share_of_Rashba's_pattern_in_the_valence_edge's_spins_in_r²SCAN_in_%": 100, "share_of_the_valence_edge's_spins_on_one_axis_in_r²SCAN_in_%": 57, "overall_share_of_the_valence_edge's_spins_on_one_axis_in_r²SCAN_in_%": 57, "split-off_energy_of_the_conduction_edge_in_r²SCAN_in_eV": null, "spin_splitting_at_the_conduction_edge_in_r²SCAN_in_meV": 0, "linear_coefficient_of_the_conduction_edge's_spin_splitting_in_r²SCAN_in_eV_Å": 0.01, "share_of_Rashba's_pattern_in_the_conduction_edge's_spins_in_r²SCAN_in_%": 0, "share_of_the_conduction_edge's_spins_on_one_axis_in_r²SCAN_in_%": null, "overall_share_of_the_conduction_edge's_spins_on_one_axis_in_r²SCAN_in_%": null, "valley_splitting_of_the_valence_edge_in_r²SCAN_in_meV": 0}, "notes_on_the_results": {"notes": ["Band gap with the coupling: 0.93 eV, direct, at Γ, against 0.95 eV without it.", "Without the coupling, neither edge is a threefold level that lies clear of the other bands, so no split-off energy is given.", "Spins at the valence edge: the band's two branches lie within 1 meV of each other. Near Γ they part by 2αk, with a linear coefficient α of 0.06 eV Å across [0 0 1] and next to nothing along it. The spins circle round the point at right angles to k, in Rashba's pattern. Their component along any one axis makes up at most 57% of their squared length, with each direction of k weighted by its splitting squared. Rashba's pattern makes up 100% of the spins' squared length, with the same weights.", "Spins at the conduction edge: the band's two branches lie within 1 meV of each other. Near Γ they have no splitting that is linear in k, or one with a coefficient under 0.05 eV Å. The fit gives about 0.013, which is too small for this tool to resolve."]}, "run_times": {"this_calculation": ["r²SCAN+SOC single point with band energies (60 atoms, 12 k-points, with a search for the band edges over many further k-points): 21 min on 16 vCPUs (AMD EPYC)."]}}